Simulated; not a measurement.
{"material": "amorphous SiO₂/largely crystalline HfO₂ with an oxide layer of 50% Dy and 50% Hg", "family": "dipole layers between amorphous silica and largely crystalline hafnia", "design": {"dopant": "Hg", "codopant": "Dy", "share": 50}, "added_cations_1e14_per_cm2": {"Dy": 3.63, "Hg": 3.63}, "method": "Learned potentials made this structure. NEP89 quenched the two films, and PET-MAD relaxed them, and then, with every mass set to 25 u, melted the middle of the stack at 5000 K, held it at 3200 K for 4.5 ps, cooled it to 1400 K in 9 ps and then to 100 K, and relaxed it. r²SCAN in our DFT code at 500 eV (PAW, Γ point, dipole correction) then relaxed it for up to 12 steps, towards 0.12 eV/Å. Atoms tagged 0 stayed where the potentials put them, and those tagged 2 moved as one body. The undoped stacks' and crystalline oxides' values were calculated beforehand in our DFT code, with the same PAW files. A threshold shift is the vacuum step of a blank, which is the same stack with a layer of HfO₂, less this stack's. The learned potential is poor for open 4f shells, so it melted Y in place of Dy, and only the DFT relaxation tells the two apart. There Dy is trivalent, with its 4f electrons held in the core, so their levels are left out of the gap.", "check_against_measurements": "This method missed its check: for six elements, differences between mean shifts were 0.32 V off, where 0.25 was allowed and predicting no change gives 0.44. That supports a large change's direction, and not its size. The other quantities are unchecked. Measured with Dy alone, in other stacks: about −0.25 V from a 1 nm cap, of which an unknown share reached the interface (Van Elshocht et al., Journal of Vacuum Science and Technology B 27, 209, 2009). No measured shift was compared for Hg.", "limits": "There is no silicon channel, gate metal or fixed charge, and the layer was put at the interface by hand. The potentials have no explicit long-range electrostatics. PET-MAD's energies favour large dipoles more than r²SCAN's do, so it probably exaggerates differences between layers. The slab's free faces can set its gap. The melt's height is fixed by an assumed volume for each oxide, which the added thickness mostly repeats.", "note": "This is one small glass. Its step scatters from glass to glass by 0.6 to 1.2 V, depending on the layer, so only the mean of many is a prediction. A state's shares are as our DFT code divides it among the atoms, and another division would give other shares.", "caution": "Some of these results are doubtful; see the notes after them.", "zero_of_the_shifts": "The blank only adds HfO₂ to HfO₂, which should shift nothing, yet its vacuum step lies 0.26 ± 0.05 V from that of the stack with no layer, for an unknown cause. So the zero of these shifts is unsure by about that much, and those from the blank were mostly more negative than the measured ones.", "r2SCAN": {"vacuum_step_hafnia_less_silica_eV": -0.874, "slab_gap_eV": 2.498, "highest_filled_state_shares": {"Si": 0.0, "O": 0.95, "Hf": 0.04, "Dy": 0.01, "Hg": 0.0}, "lowest_empty_state_shares": {"Si": 0.0, "O": 0.51, "Hf": 0.08, "Dy": 0.01, "Hg": 0.4}, "threshold_shift_V": -0.531, "largest_force_left_eV_per_angstrom": 0.308, "dopants": {"Dy": {"effective_coordination_number": 5.4, "oxygen_bond_angstrom": 2.259, "share_of_its_oxygens_on_Si": 0.35, "share_of_its_oxygens_on_Hf": 0.75}, "Hg": {"effective_coordination_number": 2.3, "oxygen_bond_angstrom": 2.057, "share_of_its_oxygens_on_Si": 0.12, "share_of_its_oxygens_on_Hf": 0.88}}, "Si_O_Si_bridges": 45, "oxygens_on_one_Si": 6, "O_O_bonds": 0}, "structure_from_the_learned_potentials": {"cell_angstrom": [10.5, 10.5, 29.0], "elements": "Si O Si O O Si Si O Si O O O O Si O Si O O O O Si O Si O O Si Si Si O O O O Si O O Si O O O Si O O O Si O Si O O O O O O O Si Si O O O O O O O Si Si Si O Si O O Si O O O Hf O O O Hf Hf O Hf O O O O O O O O O O Hf O O O Hf O O O Hf O O O O O Hf O O O Hf O Hf O Hf Hf O Hf O O O O O Hf Hf O Hf Hf O O O Hf O Hf Hf O O Hf O O O Hf O Hf Hf Dy O Hg O O O O O Hg O O Hg Dy Dy Hg O O Dy", "tags": "000011000110111111111010000111101010110101001101010011001110000000001100122111212212122122211111112122112221221221221211122211112212211221222111111111111111111111", "positions_angstrom": [[4.75, 7.036, 8.599], [2.42, 5.132, 5.854], [0.911, 1.338, 6.118], [9.968, 1.146, 5.349], [0.286, 10.425, 12.199], [7.379, 5.704, 9.292], [4.015, 5.354, 6.231], [6.361, 6.863, 8.809], [9.177, 10.267, 5.782], [7.138, 5.488, 12.796], [5.817, 0.474, 11.802], [8.077, 5.046, 7.952], [2.255, 3.598, 12.448], [4.417, 0.585, 10.983], [6.611, 4.605, 10.22], [0.365, 7.059, 13.389], [3.248, 4.319, 10.072], [10.188, 7.412, 11.981], [4.599, 0.597, 9.374], [1.942, 8.804, 9.625], [1.865, 4.774, 9.341], [4.184, 5.686, 7.84], [3.047, 8.415, 10.735], [8.884, 2.545, 8.064], [4.571, 6.675, 5.443], [6.017, 2.934, 6.206], [1.333, 4.062, 6.447], [7.027, 1.471, 11.39], [2.538, 7.505, 11.955], [5.303, 6.467, 14.624], [3.514, 9.83, 11.425], [9.097, 10.41, 7.422], [0.841, 4.372, 12.164], [2.568, 8.235, 5.462], [3.801, 2.004, 11.372], [8.727, 3.839, 7.091], [10.024, 3.628, 12.578], [7.004, 1.438, 9.761], [7.56, 3.459, 6.002], [9.213, 7.711, 10.755], [10.188, 4.301, 6.454], [6.931, 2.904, 12.158], [1.618, 2.688, 5.612], [0.97, 7.788, 8.815], [1.69, 6.333, 8.918], [9.512, 0.02, 11.274], [4.386, 8.223, 7.539], [5.349, 0.771, 17.803], [6.209, 0.022, 7.458], [9.797, 0.73, 9.847], [0.701, 8.116, 7.28], [10.209, 9.089, 5.262], [0.758, 4.602, 10.53], [3.544, 3.589, 11.487], [6.171, 10.5, 5.828], [0.667, 1.459, 7.718], [10.016, 7.915, 9.396], [4.802, 4.374, 12.143], [4.23, 7.544, 10.036], [5.818, 1.536, 5.367], [7.659, 10.104, 5.252], [1.819, 3.884, 7.968], [4.148, 8.184, 5.916], [5.887, 1.155, 8.568], [1.2, 8.951, 5.976], [4.926, 4.071, 5.814], [9.696, 1.158, 8.308], [5.078, 9.391, 5.327], [1.22, 8.173, 14.231], [6.428, 4.455, 11.845], [1.77, 10.483, 5.988], [5.759, 2.565, 7.777], [3.788, 7.888, 16.415], [4.165, 2.381, 23.323], [0.165, 9.384, 21.735], [6.132, 4.17, 20.136], [6.285, 10.112, 15.541], [4.681, 9.838, 16.513], [6.831, 7.63, 22.221], [1.48, 7.759, 20.043], [4.168, 5.879, 23.322], [3.022, 0.631, 23.745], [7.214, 2.577, 18.095], [5.464, 7.629, 23.693], [3.743, 9.218, 18.577], [0.167, 5.883, 21.735], [5.416, 9.383, 21.737], [0.988, 9.071, 17.765], [0.212, 4.13, 23.69], [7.941, 2.38, 21.932], [7.944, 5.881, 21.93], [4.207, 4.943, 20.006], [3.878, 6.186, 18.533], [6.795, 0.527, 20.072], [2.278, 4.082, 20.158], [4.605, 6.075, 16.472], [9.669, 6.895, 14.495], [1.35, 0.574, 20.125], [8.272, 4.131, 23.743], [8.422, 3.769, 17.151], [5.413, 2.382, 21.736], [3.024, 7.632, 23.744], [1.965, 1.72, 17.616], [3.522, 4.397, 16.001], [0.162, 2.38, 21.732], [9.417, 2.38, 23.32], [3.021, 4.131, 23.748], [6.363, 8.945, 17.9], [5.463, 4.13, 23.692], [9.42, 9.38, 23.323], [8.732, 1.831, 16.099], [9.416, 5.88, 23.32], [0.215, 0.632, 23.692], [0.166, 1.287, 16.762], [1.58, 4.131, 22.219], [2.694, 9.382, 21.933], [5.76, 2.226, 19.464], [5.416, 5.88, 21.735], [4.136, 0.951, 20.002], [10.498, 10.047, 15.599], [10.338, 3.325, 17.483], [8.274, 0.633, 23.747], [4.167, 9.381, 23.322], [6.83, 0.631, 22.222], [9.132, 8.124, 19.374], [2.449, 7.763, 18.284], [5.386, 9.588, 19.632], [8.661, 5.479, 18.307], [2.691, 2.382, 21.934], [2.694, 5.88, 21.933], [0.054, 9.518, 19.522], [5.464, 0.632, 23.694], [1.58, 0.63, 22.218], [10.476, 8.102, 16.092], [6.504, 5.994, 16.979], [7.942, 9.381, 21.939], [1.582, 7.631, 22.219], [3.363, 0.364, 15.262], [8.273, 7.628, 23.747], [0.214, 7.632, 23.691], [6.83, 4.131, 22.219], [6.444, 7.74, 20.085], [2.582, 2.05, 19.472], [7.575, 7.371, 18.361], [1.431, 10.471, 13.988], [8.588, 9.175, 11.07], [3.538, 2.366, 15.665], [8.227, 4.278, 15.249], [1.22, 6.68, 16.97], [0.595, 1.894, 14.806], [9.583, 0.328, 18.277], [8.432, 1.002, 12.076], [1.456, 4.494, 16.827], [8.573, 7.906, 16.614], [1.099, 5.644, 13.169], [3.945, 6.94, 13.253], [7.505, 0.372, 17.235], [7.56, 6.283, 14.787], [9.891, 5.69, 19.864], [4.179, 3.326, 18.769], [8.299, 6.453, 10.394], [9.042, 2.508, 13.986]]}, "structure_after_r2SCAN": {"cell_angstrom": [10.5, 10.5, 29.0], "elements": "Si O Si O O Si Si O Si O O O O Si O Si O O O O Si O Si O O Si Si Si O O O O Si O O Si O O O Si O O O Si O Si O O O O O O O Si Si O O O O O O O Si Si Si O Si O O Si O O O Hf O O O Hf Hf O Hf O O O O O O O O O O Hf O O O Hf O O O Hf O O O O O Hf O O O Hf O Hf O Hf Hf O Hf O O O O O Hf Hf O Hf Hf O O O Hf O Hf Hf O O Hf O O O Hf O Hf Hf Dy O Hg O O O O O Hg O O Hg Dy Dy Hg O O Dy", "tags": "000011000110111111111010000111101010110101001101010011001110000000001100122111212212122122211111112122112221221221221211122211112212211221222111111111111111111111", "positions_angstrom": [[4.75, 7.036, 8.599], [2.42, 5.132, 5.854], [0.911, 1.338, 6.118], [9.968, 1.146, 5.349], [0.014, 10.158, 12.112], [7.327, 5.658, 9.262], [4.015, 5.354, 6.231], [6.361, 6.863, 8.809], [9.177, 10.267, 5.782], [6.678, 5.557, 12.699], [5.527, 0.851, 11.815], [8.077, 5.046, 7.952], [2.123, 3.672, 12.479], [4.2, 0.622, 10.902], [6.479, 4.584, 10.14], [-0.354, 6.677, 13.445], [3.104, 4.366, 10.127], [9.555, 7.554, 12.238], [4.556, 0.657, 9.327], [2.049, 8.777, 9.494], [1.724, 4.715, 9.353], [4.184, 5.686, 7.84], [3.025, 8.346, 10.71], [8.884, 2.545, 8.064], [4.571, 6.675, 5.443], [6.017, 2.934, 6.206], [1.333, 4.062, 6.447], [6.907, 1.526, 11.357], [2.288, 7.546, 11.895], [4.476, 5.611, 14.584], [3.608, 9.712, 11.346], [9.097, 10.41, 7.422], [0.585, 4.075, 12.062], [2.568, 8.235, 5.462], [3.213, 1.85, 11.155], [8.727, 3.839, 7.091], [9.966, 3.115, 12.586], [6.99, 1.402, 9.751], [7.56, 3.459, 6.002], [9.028, 7.72, 10.738], [10.188, 4.301, 6.454], [7.08, 2.976, 12.072], [1.618, 2.688, 5.612], [0.97, 7.788, 8.815], [1.525, 6.269, 8.96], [9.282, -0.066, 11.172], [4.386, 8.223, 7.539], [4.426, 0.014, 17.692], [6.209, 0.022, 7.458], [9.721, 0.772, 9.856], [0.701, 8.116, 7.28], [10.209, 9.089, 5.262], [0.557, 4.282, 10.419], [3.315, 3.436, 11.433], [6.171, 10.5, 5.828], [0.667, 1.459, 7.718], [10.122, 7.964, 9.605], [4.722, 3.897, 12.032], [4.179, 7.396, 10.059], [5.818, 1.536, 5.367], [7.659, 10.104, 5.252], [1.819, 3.884, 7.968], [4.148, 8.184, 5.916], [5.887, 1.155, 8.568], [1.2, 8.951, 5.976], [4.926, 4.071, 5.814], [9.696, 1.158, 8.308], [5.078, 9.391, 5.327], [0.526, 7.61, 14.452], [6.252, 4.385, 11.75], [1.77, 10.483, 5.988], [5.759, 2.565, 7.777], [2.89, 7.078, 16.363], [3.125, 1.583, 23.294], [-0.875, 8.587, 21.706], [5.153, 3.372, 20.094], [5.347, 9.195, 15.451], [3.759, 9.01, 16.484], [5.791, 6.833, 22.192], [0.512, 6.976, 20.018], [3.128, 5.082, 23.293], [1.982, -0.166, 23.716], [6.198, 1.847, 17.925], [4.424, 6.832, 23.664], [2.84, 8.412, 18.514], [-0.873, 5.085, 21.706], [4.375, 8.586, 21.708], [0.092, 8.367, 17.771], [-0.828, 3.333, 23.661], [6.901, 1.583, 21.903], [6.903, 5.083, 21.901], [3.217, 4.148, 19.98], [2.925, 5.396, 18.509], [5.808, -0.225, 20.054], [1.274, 3.298, 20.123], [3.69, 5.285, 16.418], [8.966, 6.252, 14.47], [0.351, -0.205, 20.098], [7.231, 3.333, 23.714], [7.432, 3.09, 17.053], [4.372, 1.584, 21.707], [1.983, 6.834, 23.715], [0.979, 1.009, 17.633], [2.514, 3.675, 16.054], [-0.878, 1.582, 21.703], [8.377, 1.582, 23.29], [1.981, 3.334, 23.719], [5.484, 8.238, 17.88], [4.423, 3.332, 23.663], [8.38, 8.582, 23.294], [7.838, 1.232, 15.944], [8.376, 5.082, 23.291], [-0.825, -0.166, 23.663], [-0.821, 0.604, 16.792], [0.54, 3.333, 22.19], [1.653, 8.584, 21.904], [4.807, 1.448, 19.357], [4.376, 5.083, 21.706], [3.183, 0.155, 19.908], [9.52, 9.405, 15.59], [9.31, 2.603, 17.558], [7.234, -0.165, 23.718], [3.127, 8.584, 23.293], [5.79, -0.167, 22.192], [8.185, 7.339, 19.327], [1.505, 6.979, 18.296], [4.45, 8.817, 19.599], [7.705, 4.73, 18.268], [1.65, 1.584, 21.905], [1.654, 5.082, 21.904], [-0.937, 8.767, 19.484], [4.423, -0.165, 23.665], [0.54, -0.167, 22.189], [9.586, 7.449, 16.14], [5.59, 5.228, 16.963], [6.902, 8.584, 21.91], [0.542, 6.833, 22.19], [2.499, -0.346, 15.313], [7.233, 6.83, 23.718], [-0.826, 6.835, 23.662], [5.789, 3.333, 22.19], [5.457, 6.94, 20.037], [1.611, 1.27, 19.483], [6.616, 6.622, 18.343], [0.628, 9.835, 14.104], [8.297, 9.174, 10.76], [2.602, 1.654, 15.748], [7.508, 3.793, 15.185], [0.275, 5.953, 16.989], [-0.12, 1.288, 14.94], [8.568, -0.452, 18.212], [8.186, 0.82, 12.075], [0.453, 3.767, 16.93], [7.657, 7.152, 16.554], [0.514, 5.49, 12.843], [3.382, 6.538, 13.216], [6.552, -0.328, 17.022], [6.767, 5.819, 14.868], [8.906, 4.88, 19.832], [3.188, 2.539, 18.744], [8.327, 6.347, 10.315], [8.64, 2.251, 13.968]]}, "notes_on_the_results": {"known_limit": "Where our DFT code holds a lanthanide's 4f shell in the core, it uses pslibrary's PAW files with an added f projector. That projector was set by agreement with VASP, so a repeat in VASP isn't wholly independent. "}, "run_times": ["melt and quench of 2 cells with the learned potential PET-MAD, 64 runs (162 atoms): 2,277 to 5,205 s each on 4 vCPUs (AMD EPYC, Intel Xeon).", "r²SCAN relaxation in our DFT code, 122 runs (162 atoms): 187 to 1,549 s each on 16 vCPUs (AMD EPYC, Intel Xeon).", "HSE06 single point in our DFT code, 3 runs (162 atoms): 560 to 1,473 s each on 16 vCPUs (AMD EPYC, Intel Xeon)."]}